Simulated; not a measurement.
{"formula": "Ba21Si2O5", "space_group": "Fd-3m", "property": "a calculation that gave no result", "of": {"calculation": "the analysis of the Fermi level", "settings": {"has_empty_d": true}}, "method": {"name": "the analysis of the Fermi level, for the crystal as relaxed in r²SCAN", "program": "dft"}, "caution": "The crystal's structure or ground state is in some doubt; see the notes after the results.", "structure": {"origin_choice": 2, "cell": {"a": 21.184}, "sites": [["Ba", "8a", 0.125, 0.125, 0.125], ["Ba", "16c", 0, 0, 0], ["Ba", "48f", 0.4996, 0.125, 0.125], ["Ba", "96g", 0.0498, 0.0498, 0.3306], ["Si", "16d", 0.5, 0.5, 0.5], ["O", "8b", 0.375, 0.375, 0.375], ["O", "32e", 0.2836, 0.2836, 0.2836]], "relaxed_in": "r²SCAN", "starting_structure": "a calculated one from the Open Quantum Materials Database"}, "ground_state": {"method": "r²SCAN", "program": "dft", "energy_above_hull_meV_per_atom": 40, "magnetic_order": "antiferromagnetic"}, "notes_on_the_results": {"notes": ["The DFT code has no result, since this run didn't finish.", "The remaining notes are on the crystal's structure and ground state.", "Only some starts reach its moments, and DFT often gives such a metal moments that the real one lacks, so this one's may not be real.", "In its magnetic order, a distortion shifts atoms by up to 0.05 Å, which is averaged out in the structure that is given."]}, "run_times": {"this_calculation": ["r²SCAN single point with density of states, with its SCF unconverged, 2 runs (112 atoms, 3×3×3 k-mesh, 100-point k-mesh for the density of states, spin-polarised): 2.4 to 3.7 h each on 32 vCPUs (Intel Xeon).", "r²SCAN single point with density of states, out of memory (112 atoms, 3×3×3 k-mesh, 100-point k-mesh for the density of states, spin-polarised): 6 s on 32 vCPUs (Intel Xeon).", "Together these used 195 vCPU-hours."]}}